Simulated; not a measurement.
{"formula": "MgNiRhGe", "space_group": "F-43m", "property": "relaxed structure and formation energy", "method": {"name": "r²SCAN", "program": "dft", "known_error": "On alloys and other crystals with few anions or none in our tests, it missed measured formation enthalpies by 0.05 eV per atom and volumes by 1.5% on average. Its competing phases and elements may have used any of our builds. Put on one zero, their energies agreed within 0.13 meV per atom in nine of ten, but about one magnetic run in fifty ended in another state."}, "notes": ["A learned potential took the relaxation's first steps, and DFT finished it. No distortion of lower symmetry was looked for, except any that an order of spins or orbitals brings, so the crystal may be unstable against one.", "The hull is built from a list of measured and predicted phases of these elements, in the same method. Most of those were relaxed by a learned potential and then loosely by DFT, which in a few left the potential's cell as it was.", "In our tests the cohesive energies of 22 transition metals missed by 0.4 eV per atom on average, and a compound carries its elements' errors in proportion.", "The states at the Fermi level are averaged over about 0.1 eV.", "Our list of phases has no other structure of this formula, so none was compared."], "values": {"formation_energy_eV_per_atom": -0.382, "energy_above_hull_meV_per_atom": 127, "cohesive_energy_eV_per_atom": 4.3, "band_gap_eV": 0.0, "states_at_fermi_level_per_eV_per_atom": 0.74, "unenhanced_sommerfeld_coefficient_mJ_per_K2_per_mol_of_atoms": 1.75, "density_g_per_cm3": 8.06, "volume_Å3_per_atom": 13.31, "magnetic_order": "none", "dimensions_of_bonding": 3, "is_polar": false, "nearest_neighbours_Å": {"Mg–Ni": 2.59, "Mg–Rh": 2.59, "Ni–Ge": 2.59}, "neighbours": {"Mg": "4 Ni at 2.59 Å, 4 Rh at 2.59 Å and 6 Ge at 2.99 Å", "Ni": "4 Mg at 2.59 Å, 4 Ge at 2.59 Å and 6 Rh at 2.99 Å", "Rh": "4 Mg at 2.59 Å, 4 Ge at 2.59 Å and 6 Ni at 2.99 Å", "Ge": "4 Ni at 2.59 Å, 4 Rh at 2.59 Å and 6 Mg at 2.99 Å"}, "lowest_mixture_of_other_formulas": [{"formula": "Mg6Ni16Ge7", "space_group": "Fm-3m", "share_of_atoms": 0.453, "formation_energy_eV_per_atom": -0.357, "structure_is_from": "the Materials Project"}, {"formula": "MgRh2Ge", "space_group": "Fm-3m", "share_of_atoms": 0.312, "formation_energy_eV_per_atom": -0.639, "structure_is_from": "the Materials Project"}, {"formula": "MgRhGe", "space_group": "Pnma", "share_of_atoms": 0.141, "formation_energy_eV_per_atom": -0.605, "structure_is_from": "Alexandria"}, {"formula": "Mg2Rh3Ge", "space_group": "P-3m1", "share_of_atoms": 0.094, "formation_energy_eV_per_atom": -0.659, "structure_is_from": "OQMD"}], "energy_above_that_mixture_meV_per_atom": 127}, "structure": {"cell": {"a": 5.972}, "sites": [["Mg", "4a", 0, 0, 0], ["Ni", "4c", 0.25, 0.25, 0.25], ["Rh", "4d", 0.75, 0.75, 0.75], ["Ge", "4b", 0.5, 0.5, 0.5]], "relaxed_in": "r²SCAN", "before_relaxation": {"source": "a calculated one from the Open Quantum Materials Database", "space_group": "F-43m", "cell": {"a": 6.034}, "sites": [["Mg", "4a", 0, 0, 0], ["Ni", "4c", 0.25, 0.25, 0.25], ["Rh", "4d", 0.75, 0.75, 0.75], ["Ge", "4b", 0.5, 0.5, 0.5]]}}, "notes_on_the_results": {"notes": ["The formation energy is relative to hcp Mg, ferromagnetic fcc Ni, fcc Rh and diamond Ge.", "No lower state came from starting with parallel or opposed spins. The first, coarse run had moments, which died in the relaxation."]}, "run_times": {"relaxation_and_ground_state": ["The learned potential PET-OMat, first guess at the structure, which DFT may not use (4 atoms): 10 s on 4 vCPUs (AMD EPYC).", "r²SCAN single point, 8 runs: from 7 s (4 atoms, 9×9×9 k-mesh, light settings) to 49 s (8 atoms, 432 k-points, spin-polarised, light settings) on 4 vCPUs (Intel Xeon), summing to 2.5 min.", "r²SCAN relaxation, 3 runs (4 atoms): from 21 s (9×9×9 k-mesh, spin-polarised, 5 steps) to 25 s (16×16×16 k-mesh, 2 steps) on 4 vCPUs (Intel Xeon), summing to 70 s.", "r²SCAN single point with band energies (4 atoms, 9×9×9 k-mesh, bands at 145 k-points): 15 s on 4 vCPUs (Intel Xeon).", "Together these used 16 vCPU-minutes."]}}